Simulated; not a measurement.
{"formula": "Ca3InP3", "space_group": "Pnma", "property": "band gap", "method": {"name": "HSE06, without phonons or spin–orbit coupling, but for the values that name the coupling", "program": "dft", "known_error": "In our tests on 150 semiconductors to which it gave 1 to 4 eV, HSE06 missed the measured gap by 0.3 eV on average, and was up to about 1 eV too narrow in ionic ones."}, "structure": {"cell": {"a": 12.064, "b": 4.145, "c": 13.512}, "sites": [["Ca", "4c", 0.0665, 0.25, 0.1016], ["Ca", "4c", 0.2698, 0.25, 0.2896], ["Ca", "4c", 0.3471, 0.25, 0.0053], ["In", "4c", 0.0508, 0.25, 0.7], ["P", "4c", 0.0511, 0.25, 0.367], ["P", "4c", 0.1028, 0.25, 0.8865], ["P", "4c", 0.2526, 0.25, 0.6287]], "relaxed_in": "r²SCAN", "starting_structure": "a calculated one from the Materials Project"}, "values": {"band_gap_eV": 1.67, "gap_type": "direct", "valence_top_at": "Γ", "conduction_bottom_at": "Γ", "least_direct_gap_eV": 1.67, "band_gap_with_spin_orbit_eV": 1.67}, "ground_state": {"method": "r²SCAN", "program": "dft", "energy_above_hull_meV_per_atom": 0, "band_gap_eV": 1.31, "magnetic_order": "none"}, "notes_on_the_results": {"notes": ["Spin–orbit coupling doesn't change the gap in r²SCAN on this structure, and so is taken not to change HSE06's."]}, "run_times": {"this_property": ["HSE06 single point with band energies (28 atoms, 12 k-points, bands at 1 k-point): 39 s on 32 vCPUs (AMD EPYC).", "r²SCAN+SOC single point with band energies (28 atoms, 20 k-points, with a search for the band edges over many further k-points): 39 s on 16 vCPUs (AMD EPYC).", "Together these used 31 vCPU-minutes.", "Of these, the runs added for a study of the band edges with spin–orbit coupling (methods run: r²SCAN+SOC) used 10 vCPU-minutes.", "A calculation may also rest on runs that weren't added for it."]}}